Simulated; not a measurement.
{"formula": "LiNbO3", "space_group": "R-3c", "property": "quasiparticle band gap", "method": {"name": "G₀W₀ from r²SCAN, without phonons or spin–orbit coupling, but for the values that name the coupling", "program": "dft", "known_error": "In our tests on 47 oxides of early transition metals, G₀W₀ from r²SCAN was nearly always too wide: by 0.3 eV on average against ten band gaps, and by 1.2 against 37 edges of absorption. With Ti, V or Cr that is probably partly because our basis is incomplete."}, "notes": ["For the gap with spin–orbit coupling, each band edge is moved as the coupling moves it in r²SCAN.", "Excitons absorb light below this gap: by some tens of meV in a covalent semiconductor, by up to several tenths of an eV in an oxide, and by 1 to 4 eV where molecular ions or separate groups, such as NO₂⁻ or VO₄³⁻, hold them.", "The DFT code gives the quasiparticle levels, and our own scripts extrapolate them in plane waves and k-points and interpolate them onto a denser mesh of k-points.", "Coordinates of k are in the reciprocal axes of the conventional cell."], "values": {"band_gap_eV": 4.03, "gap_type": "indirect", "valence_top_at": "near k = (0.15, 0.15, 0)", "conduction_bottom_at": "zone-boundary point k = (0, 0.5, 1)", "least_direct_gap_eV": 4.17, "least_direct_gap_at": "Γ", "numerical_error_eV": 0.06, "quasiparticle_weight_at_valence_top": 0.73, "quasiparticle_weight_at_conduction_bottom": 0.78, "gap_between_the_same_states_in_r²SCAN_eV": 2.97, "gap_between_the_same_states_with_bare_exchange_eV": 13.5, "band_gap_with_spin_orbit_eV": 4.03, "least_direct_gap_with_spin_orbit_eV": 4.14}, "measured": ["Measured on LiNbO3 (trigonal, R3c): band gap 4.2 eV (single crystal).", "Measured on LiNbO3 (R3c): band gap 4.0 eV (approximate).", "Measured on LiNbO3 (R3c): optical gap 3.78 eV.", "Measured on LiNbO3 (R3c): smallest direct gap 3.9 eV (single crystal, 298 K, direct transition).", "Measured on LiNbO3 (R3c): smallest direct gap 4.0 eV (single crystal, 298 K, direct transition)."], "structure": {"cell": {"a": 5.185, "c": 13.688}, "sites": [["Li", "6a", 0, 0, 0.25], ["Nb", "6b", 0, 0, 0], ["O", "18e", 0.3784, 0, 0.25]], "relaxed_in": "r²SCAN", "starting_structure": "a calculated one from the Materials Project"}, "ground_state": {"method": "r²SCAN", "program": "dft", "energy_above_hull_meV_per_atom": 32, "band_gap_eV": 2.97, "magnetic_order": "none"}, "notes_on_the_results": {"notes": ["On 64 k-points, with the screening and the empty bands cut off at 100 eV, G₀W₀'s gap is an unconverged 3.81 eV. Extrapolating the mesh, from 27 and 64 points, changes that by +0.02 eV. Extrapolating the basis, by runs with harder PAW files and cutoffs of up to 400 eV on a coarser mesh, and by a remainder that is fitted to higher cutoffs in small cells, changes it by +0.19 eV. An edge lies between the mesh's points, where the correction is interpolated. The numerical error is about ±0.06 eV, mostly from the basis.", "Spin–orbit coupling changes r²SCAN's gap by under 0.02 eV.", "The remaining notes are on the crystal's structure and ground state.", "The crystal lies 32 meV per atom above another structure of this formula, a measured one (COD 2101175) in space group R3c."]}, "run_times": {"this_property": ["G₀W₀@r²SCAN quasiparticle energies with their ground state, 5 runs (10 atoms): from 10 s (4 k-points, 275 bands, 100 eV screening cutoff) to 27 s (4×4×4 k-mesh, 275 bands, 100 eV screening cutoff) on 4 vCPUs (AMD EPYC), summing to 74 s.", "G₀W₀@r²SCAN quasiparticle energies with their ground state (10 atoms, 4 k-points, 1,963 bands, 400 eV screening cutoff): 16 s on 16 vCPUs (AMD EPYC).", "r²SCAN single point with band energies, 2 runs (10 atoms, 108 k-points): 6 s (bands at 5 k-points) and 6 s (bands at 1 k-point) on 4 vCPUs (AMD EPYC).", "r²SCAN+SOC single point with band energies (10 atoms, 108 k-points, with a search for the band edges over many further k-points): 6 s on 16 vCPUs (AMD EPYC).", "Together these used 12 vCPU-minutes."]}}